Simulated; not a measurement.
{"formula": "Ag2HgGeTe2S2", "space_group": "C2", "property": "point defect", "of": {"defect": "Ag vacancy"}, "method": {"name": "HSE06 supercell at one k-point, with the atoms held where r²SCAN+rVV10 left them after a search in PBEsol, and corrected for its size", "program": "VASP 6.6.1, with our DFT code for the band gap and the permittivities, and pydefect 0.10.1 for the correction", "known_error": "This sort of defect wasn't checked systematically, but donors' levels deeper than 0.1 eV were 0.3 eV from measured ones on average, and anion vacancies' 0.5 eV."}, "notes": ["A shallow level's depth isn't the hybrid's own, since the model takes its mass and permittivity from the study in r²SCAN.", "The remaining notes are on the crystal's structure and ground state.", "r²SCAN+rVV10 puts Cu's and Ag's filled d levels too high, so such a compound's gap is typically 0.6 to 1.1 eV too narrow, and can close.", "With spin–orbit coupling a gap in r²SCAN+rVV10 is usually too narrow, so it needn't be nearer the real one than the gap without."], "caution": "Some of these results are doubtful; see the notes after them.", "structure": {"cell": {"a": 13.286, "b": 5.929, "c": 5.912, "beta": 114.69}, "sites": [["Ag", "4c", 0.245, 0, 0.3191], ["Hg", "2a", 0, 0.4226, 0], ["Ge", "2b", 0, 0.9197, 0.5], ["Te", "4c", 0.139, 0.1829, 0.8427], ["S", "4c", 0.1063, 0.7268, 0.3582]], "relaxed_in": "r²SCAN+rVV10", "starting_structure": "a calculated one from the Open Quantum Materials Database"}, "values": {"host_band_gap_eV": 0.86, "stable_charges": [0, -1], "transition_levels": [{"charges": "0/-1", "above_valence_band_eV": 0.04, "below_conduction_band_eV": 0.82, "kind": "shallow acceptor"}]}, "ground_state": {"method": "r²SCAN+rVV10", "program": "our DFT code", "energy_above_hull_meV_per_atom": 47, "magnetic_order": "none"}, "notes_on_the_results": {"notes": ["Charges from +1 to −1 were calculated, in a supercell of 48 atoms whose images lie 11.2 Å apart. There, at one mean-value k-point, away from Γ, VASP relaxed six defect structures with PBEsol, and then, with r²SCAN+rVV10, the best at each charge that the defect held. A relaxation stops, often at its first step in the second functional, once it is predicted to gain under 4 meV more in the first or 8 meV in the second, and that gain is counted. One that runs out of steps may have up to 50 meV left. The size correction (after Kumagai and Oba) uses a static permittivity of 12.4 to 16.5 by axis, from our DFT code's perturbation theory with r²SCAN. That functional gives this crystal a direct gap of only 0.45 eV, so the permittivity is a rough one, from a coarse k-mesh that avoids the points of high symmetry.", "VASP then ran HSE06 on two of the defect's structures and on the perfect cell, with the atoms held. Those are the states that were stable in r²SCAN or might become so, and the hybrid hasn't tested any other charge. The valence-band top is the perfect cell's highest level, moved by r²SCAN's step from its k-point to the true top, and the gap of 0.9 eV is HSE06's by our DFT code. These values leave out spin–orbit coupling, which narrows the ground state's gap by 0.11 eV.", "As the Fermi level rises through the gap, the defect's charge goes from 0 to −1. (0/−1) is shallow: no deeper state of its hole was found, and a hydrogen-like model with a calculated band mass of 0.68 free-electron masses binds it by roughly 0.043 eV. No positive state was found to be stable in the gap.", "Counting from the valence-band top, the study from r²SCAN+rVV10's energies, in the same gap, has (0/−1) shallow, about 0.043 eV from the valence-band top by a hydrogen-like model.", "At a charge of −1, its 2 nearest S (at first 2.49 to 2.53 Å away) move about 0.15 Å inwards, and its 2 nearest Te (at first 2.79 to 2.84 Å away) move about 0.25 Å inwards.", "In HSE06 some of the charge is in a band at a charge of 0, so that state is left out.", "These further numbers aren't settled. A state at a charge of 0 isn't counted, since some of the charge is in a band. If it is counted, then by HSE06's own states, at 0 and −1, (0/−1) lies 0.09 eV above the valence-band top. The energy of so spread a hole depends on the cell. At its one k-point, the perfect crystal's highest filled level lies 0.14 eV below the valence-band top, and the hole gains up to 0.10 eV by exchange with itself."]}, "run_times": {"this_property": ["Our DFT code, r²SCAN single point, 2 runs (8 atoms): 6 s (48 k-points) and 11 s (200 k-points) on 4 vCPUs.", "Our DFT code, r²SCAN single point with band energies, 4 runs (8 atoms): from 11 s (120 k-points, bands at 10 k-points) to 35 s (120 k-points, bands at 179 k-points) on 4 vCPUs (Intel Xeon), summing to 83 s.", "Our DFT code, HSE06 single point with band energies (8 atoms, 75 k-points, bands at 3 k-points): 81 s on 16 vCPUs (AMD EPYC).", "Our DFT code, HSE06 single point (8 atoms, 75 k-points): 70 s on 16 vCPUs (AMD EPYC).", "Our DFT code, r²SCAN DFPT permittivity and Born charges with their ground state (8 atoms, 42 k-points): 4.3 min on 4 vCPUs (Intel Xeon 6975P-C).", "Our DFT code, r²SCAN DFPT Γ-point phonons with their ground state (8 atoms, 42 k-points): 33 min on 4 vCPUs (Intel Xeon 6975P-C).", "pydefect, finite-size charge corrections, 6 runs: 2 to 4 s each on 4 vCPUs, summing to 18 s.", "Its runs, timed or not, include those on the perfect crystal, and the semilocal search for the defect's structures."]}}